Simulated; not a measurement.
{"formula": "CsRb(SeH)2", "space_group": "I4/m", "property": "band gap", "method": {"name": "HSE06, without phonons or spin–orbit coupling, but for the values that name the coupling", "program": "dft", "known_error": "In our tests on 150 semiconductors to which it gave 1 to 4 eV, HSE06 missed the measured gap by 0.3 eV on average, and was up to about 1 eV too narrow in ionic ones."}, "structure": {"cell": {"a": 8.267, "c": 9.203}, "sites": [["Cs", "4d", 0, 0.5, 0.25], ["Rb", "4e", 0, 0, 0.2431], ["H", "8h", 0.2504, 0.4216, 0], ["Se", "8h", 0.242, 0.7503, 0]], "relaxed_in": "r²SCAN+rVV10", "starting_structure": "a calculated one, made by putting other elements into a structure from the Materials Project or the Crystallography Open Database and relaxing it with the learned potential PET-OMat"}, "values": {"band_gap_eV": 3.88, "gap_type": "direct", "valence_top_at": "Γ", "conduction_bottom_at": "Γ", "least_direct_gap_eV": 3.88, "band_gap_with_spin_orbit_eV": 3.85}, "ground_state": {"method": "r²SCAN+rVV10", "program": "dft", "energy_above_hull_meV_per_atom": 7, "band_gap_eV": 3.41, "magnetic_order": "none"}, "notes_on_the_results": {"notes": ["The gap with spin–orbit coupling is HSE06's, less the 0.03 eV that the coupling takes from the gap in r²SCAN on this structure."]}, "run_times": {"this_property": ["HSE06 single point with band energies (12 atoms, 16 k-points, bands at 1 k-point): 15 s on 16 vCPUs (Intel Xeon).", "r²SCAN single point, 2 runs (12 atoms): 11 s (3×3×3 k-mesh) and 16 s (5×5×5 k-mesh) on 4 vCPUs (Intel Xeon).", "r²SCAN single point with band energies, 2 runs (12 atoms, 3×3×3 k-mesh): 9 s (bands at 3 k-points) and 15 s (bands at 44 k-points) on 4 vCPUs (Intel Xeon).", "r²SCAN+SOC single point with band energies (12 atoms, 3×3×3 k-mesh, with a search for the band edges over many further k-points): 12 s on 16 vCPUs (Intel Xeon).", "Together these used 11 vCPU-minutes.", "Of these, the runs added for a study of the band edges with spin–orbit coupling (methods run: r²SCAN, r²SCAN+SOC) used 6.6 vCPU-minutes.", "A calculation may also rest on runs that weren't added for it."]}}